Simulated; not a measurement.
{"formula": "Y5Rh4Sn", "space_group": "P4/mmm", "property": "optical response and colour of a metal", "method": {"name": "r²SCAN", "program": "dft", "known_error": "In our tests on 21 metals, its reflectance near 633 nm missed the measured one by 4 percentage points in the median, but by 19 to 28 in copper, TiN and AuAl₂, and in an earlier test by 38 in VN."}, "notes": ["The spectrum is that of independent particles, without local fields or spin–orbit coupling. The free electrons' damping isn't calculated, but taken as 0.1 eV. The transitions between bands are smeared by 0.1 eV, and their lifetimes, which would smooth peaks and dips, are left out.", "A reflectance is a flat surface's at normal incidence, and the colour is that of its mirror reflection in daylight. They and ε are means over polarisations. The film is free-standing and has that mean ε, and the sunlight is AM1.5G. The sphere is far smaller than the wavelength, and a value for a range is a mean over photon energy.", "The lowest plasmon is taken as the first energy at which ε₁ rises through zero with an ε₂ under 2, or under 5 if that zero is sharp. The strongest peak of energy loss can lie far higher. Over 8 eV ε₁ often grazes zero, so the plasmon can be many eV wide, and another zero could have counted. Its energy hasn't been tested against measurement."], "values": {"unscreened_plasma_energy_of_free_electrons_eV": 3.88, "least_unscreened_plasma_energy_over_polarisations_eV": 3.27, "polarisation_of_plasmon_and_onset": "across c", "lowest_plasmon_eV": 11.6, "interband_onset_eV": null, "reflectance_percent": {"450 nm": 41, "550 nm": 45, "633 nm": 52, "650 nm": 54}, "permittivity_at_633_nm": {"ε1": -3.4, "ε2": 12}, "interband_ε2": {"0.5 eV": 70, "0.75 eV": 56, "1 eV": 39, "1.25 eV": 26, "1.5 eV": 19, "2 eV": 11, "3 eV": 11, "5 eV": 9.4}, "plasmonic_quality_−ε1/ε2_at_633_nm": 0.28, "colour_CIELAB": {"L*": 73, "a*": 3, "b*": 5, "C*": 6}, "sunlight_absorbed_by_an_opaque_piece_percent": 41, "daylight_through_a_10_nm_film_percent": 37, "width_of_hyperbolic_range_eV": 0.0, "absorption_of_a_small_sphere_in_water_um2_per_um3": {"400 to 700 nm": 20, "700 to 1350 nm": 5.9}, "mean_interband_ε2_from_800_to_2500_nm": 40}, "structure": {"cell": {"a": 3.382, "c": 18.66}, "sites": [["Y", "1a", 0, 0, 0], ["Y", "2g", 0, 0, 0.1865], ["Y", "2g", 0, 0, 0.3724], ["Rh", "2h", 0.5, 0.5, 0.093], ["Rh", "2h", 0.5, 0.5, 0.281], ["Sn", "1d", 0.5, 0.5, 0.5]], "relaxed_in": "r²SCAN", "starting_structure": "a calculated one from the Alexandria database"}, "ground_state": {"method": "r²SCAN", "program": "dft", "energy_above_hull_meV_per_atom": 43, "magnetic_order": "none"}, "notes_on_the_results": {"notes": ["The free electrons' plasma energy is 3.88 eV (4.2 across c and 3.3 along c). The plasmon is given for light polarised across c, where the crystal conducts best. That polarisation's ε₁ first rises through zero at 2.30 eV, but with an ε₂ of 12 that is too damped to count as a plasmon. The lowest zero that is sharp, or has little loss, is the plasmon at 11.60 eV.", "For light polarised across c, the ε₂ of the transitions between bands is already over 1 at 0.3 eV, the lowest energy that is looked at, so no onset is given. A clear window, in which it stays under 1 just above the plasmon, is looked for only where the plasmon lies under 5 eV.", "The absorption of a small sphere of it in water has no strong, clear peak between 0.5 and 5 eV, but rises to 58 μm² per μm³ by 5 eV. The sphere's plasmon needs ε₁ near −3.5 and a small ε₂.", "From 0.38 eV to 0.77 eV, ε₁ is negative for one polarisation and positive for another, and that is the widest of several such stretches. But to count as hyperbolic it has to be larger in size than ε₂ in both, and no such range is 0.05 eV wide. Within that stretch it comes nearest at 0.54 eV, where ε is −74 + 77i across c and 29 + 73i along c."]}, "run_times": {"this_property": ["r²SCAN single point with independent-particle optics (10 atoms, 324 k-points, 162-point k-mesh for the optics, 176 bands, k·p interpolation between the k-points): 1.9 min on 4 vCPUs (AMD EPYC)."]}}